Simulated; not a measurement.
{"material": "amorphous Al₀.₇Si₀.₃O₁.₆₅ on 4H-SiC", "family": "amorphous insulators on GaN and silicon carbide", "design": {"channel": "4H-SiC", "host": "Al", "guest": "Si", "share": 0.3, "nitrogen": 0}, "what": "one periodic stack of amorphous Al₀.₇Si₀.₃O₁.₆₅ and 4H-SiC(0001), with two interfaces", "formula": "Al30C120H24O83Si133", "method": "Quenched from the melt with the learned potential PET-MAD, and partly relaxed in r²SCAN with the channel's inner planes held. The barriers use this stack's line-up, HSE06 edges for the channel, and dielectric-dependent PBE0 edges for the vibrating glass. The channel is two mirrored halves, whose backs are capped with hydrogen and face each other across a gap.", "check_against_measurements": {"summary": "Barriers for holes were compared with 18 photoemission values from three groups, mostly of simple oxides on GaN. A change of insulator within one group's values was 0.63 eV off, against 1.03 eV for predicting no change, but among the metal oxides alone it was hardly better than predicting no change. Barriers for electrons failed the same check (1.6 eV off, no better than no change), and oxynitrides, the interface's own dipole and the other properties are unchecked.", "properties": {"barrier for holes": {"bar": "missed, with an error in a change of 0.63 eV, where 0.5 was allowed and predicting no change gives 1.03", "least_change_taken_as_resolved": "0.65 eV"}}, "failed": {"barrier for electrons": "an error in a change of 1.63 eV, against a bar of 0.50 and 1.60 for predicting no change"}}, "caveats": ["The hybrid's gaps of these glasses can miss those of real films by about 2 eV either way. Silica's is 9.9 eV against a measured 8.9 (Afanas'ev and Stesmans, 2000), and MgO's barriers on GaN are 2.3 eV for holes and 0.1 for electrons, against a measured 1.2 and 2.8 (Supardan and colleagues, 2019)."], "caution": "Some of these results are doubtful; see the notes after them.", "against_photoemission": "This very pair wasn't compared. In the check's Al₂O₃ on 4H-SiC, the insulator's conduction edge over the channel's valence edge is 0.82 eV below one group's measured value, and the barrier for holes is 0.71 eV above one group's measured value. This design may miss by another amount.", "quench_ps": 13.8, "barriers_ev": {"electrons": 2.323, "holes": 2.409}, "r2scan_gap_at_one_k_point_ev": 0.42, "largest_force_left_ev_angstrom": 0.038, "structure_from_learned_potential": {"lattice_angstrom": [[9.228, 5.328, 0.0], [-9.228, 5.328, 0.0], [0.0, 0.0, 45.591]], "sites_fractional": [["Si", 0.0028, 0.5077, 0.6008], ["Si", 0.1723, 0.8436, 0.6001], ["Si", 0.9962, 0.0024, 0.6], ["Si", 0.1671, 0.3363, 0.6017], ["Si", 0.3402, 0.6748, 0.5979], ["Si", 0.3313, 0.1688, 0.6015], ["Si", 0.5018, 0.5068, 0.603], ["Si", 0.6688, 0.8387, 0.6018], ["Si", 0.5065, 0.0079, 0.6016], ["Si", 0.6743, 0.3448, 0.6043], ["Si", 0.8375, 0.6703, 0.6021], ["Si", 0.8371, 0.1769, 0.602], ["C", 0.1709, 0.6746, 0.5868], ["C", 0.3387, 0.0071, 0.5875], ["C", 0.166, 0.1692, 0.5871], ["C", 0.3352, 0.5036, 0.5876], ["C", 0.5055, 0.8415, 0.5864], ["C", 0.5017, 0.338, 0.5898], ["C", 0.6694, 0.6712, 0.5884], ["C", 0.8323, 0.0064, 0.5875], ["C", 0.67, 0.1756, 0.5886], ["C", 0.8362, 0.5048, 0.5871], ["C", 0.0028, 0.838, 0.5875], ["C", 0.0034, 0.3401, 0.5877], ["Si", 0.1668, 0.6678, 0.5455], ["Si", 0.3344, 0.0013, 0.5458], ["Si", 0.1664, 0.167, 0.5459], ["Si", 0.3338, 0.5, 0.5459], ["Si", 0.5014, 0.8352, 0.5454], ["Si", 0.5007, 0.3345, 0.547], ["Si", 0.6668, 0.667, 0.5465], ["Si", 0.8327, 0.0012, 0.546], ["Si", 0.6673, 0.1687, 0.5466], ["Si", 0.8333, 0.5002, 0.5461], ["Si", 0.0002, 0.8337, 0.5459], ["Si", 0.0003, 0.3342, 0.5461], ["C", 0.1667, 0.5, 0.5322], ["C", 0.3333, 0.8333, 0.5322], ["C", 0.1667, 1.0, 0.5322], ["C", 0.3333, 0.3333, 0.5322], ["C", 0.5, 0.6667, 0.5322], ["C", 0.5, 0.1667, 0.5322], ["C", 0.6667, 0.5, 0.5322], ["C", 0.8333, 0.8333, 0.5322], ["C", 0.6667, 1.0, 0.5322], ["C", 0.8333, 0.3333, 0.5322], ["C", 0.0, 0.6667, 0.5322], ["C", 0.0, 0.1667, 0.5322], ["Si", 0.1667, 0.5, 0.4906], ["Si", 0.3333, 0.8333, 0.4906], ["Si", 0.1667, 1.0, 0.4906], ["Si", 0.3333, 0.3333, 0.4906], ["Si", 0.5, 0.6667, 0.4906], ["Si", 0.5, 0.1667, 0.4906], ["Si", 0.6667, 0.5, 0.4906], ["Si", 0.8333, 0.8333, 0.4906], ["Si", 0.6667, 1.0, 0.4906], ["Si", 0.8333, 0.3333, 0.4906], ["Si", 0.0, 0.6667, 0.4906], ["Si", 0.0, 0.1667, 0.4906], ["C", 0.1667, 0.6667, 0.4768], ["C", 0.3333, 0.0, 0.4768], ["C", 0.1667, 0.1667, 0.4768], ["C", 0.3333, 0.5, 0.4768], ["C", 0.5, 0.8333, 0.4768], ["C", 0.5, 0.3333, 0.4768], ["C", 0.6667, 0.6667, 0.4768], ["C", 0.8333, 0.0, 0.4768], ["C", 0.6667, 0.1667, 0.4768], ["C", 0.8333, 0.5, 0.4768], ["C", 0.0, 0.8333, 0.4768], ["C", 0.0, 0.3333, 0.4768], ["Si", 0.1667, 0.6667, 0.4354], ["Si", 0.3333, 0.0, 0.4354], ["Si", 0.1667, 0.1667, 0.4354], ["Si", 0.3333, 0.5, 0.4354], ["Si", 0.5, 0.8333, 0.4354], ["Si", 0.5, 0.3333, 0.4354], ["Si", 0.6667, 0.6667, 0.4354], ["Si", 0.8333, 0.0, 0.4354], ["Si", 0.6667, 0.1667, 0.4354], ["Si", 0.8333, 0.5, 0.4354], ["Si", 0.0, 0.8333, 0.4354], ["Si", 0.0, 0.3333, 0.4354], ["C", 1.0, 0.5, 0.4217], ["C", 0.1667, 0.8333, 0.4217], ["C", 0.0, 0.0, 0.4217], ["C", 0.1667, 0.3333, 0.4217], ["C", 0.3333, 0.6667, 0.4217], ["C", 0.3333, 0.1667, 0.4217], ["C", 0.5, 0.5, 0.4217], ["C", 0.6667, 0.8333, 0.4217], ["C", 0.5, 1.0, 0.4217], ["C", 0.6667, 0.3333, 0.4217], ["C", 0.8333, 0.6667, 0.4217], ["C", 0.8333, 0.1667, 0.4217], ["Si", 1.0, 0.5, 0.3802], ["Si", 0.1667, 0.8333, 0.3802], ["Si", 0.0, 0.0, 0.3802], ["Si", 0.1667, 0.3333, 0.3802], ["Si", 0.3333, 0.6667, 0.3802], ["Si", 0.3333, 0.1667, 0.3802], ["Si", 0.5, 0.5, 0.3802], ["Si", 0.6667, 0.8333, 0.3802], ["Si", 0.5, 1.0, 0.3802], ["Si", 0.6667, 0.3333, 0.3802], ["Si", 0.8333, 0.6667, 0.3802], ["Si", 0.8333, 0.1667, 0.3802], ["C", 0.1667, 0.6667, 0.3663], ["C", 0.3333, 0.0, 0.3663], ["C", 0.1667, 0.1667, 0.3663], ["C", 0.3333, 0.5, 0.3663], ["C", 0.5, 0.8333, 0.3663], ["C", 0.5, 0.3333, 0.3663], ["C", 0.6667, 0.6667, 0.3663], ["C", 0.8333, 0.0, 0.3663], ["C", 0.6667, 0.1667, 0.3663], ["C", 0.8333, 0.5, 0.3663], ["C", 0.0, 0.8333, 0.3663], ["C", 0.0, 0.3333, 0.3663], ["H", 0.1667, 0.6667, 0.3429], ["H", 0.3333, 0.0, 0.3429], ["H", 0.1667, 0.1667, 0.3429], ["H", 0.3333, 0.5, 0.3429], ["H", 0.5, 0.8333, 0.3429], ["H", 0.5, 0.3333, 0.3429], ["H", 0.6667, 0.6667, 0.3429], ["H", 0.8333, 0.0, 0.3429], ["H", 0.6667, 0.1667, 0.3429], ["H", 0.8333, 0.5, 0.3429], ["H", 0.0, 0.8333, 0.3429], ["H", 0.0, 0.3333, 0.3429], ["Si", 0.9998, 0.4988, 0.0002], ["Si", 0.1615, 0.8295, 0.0007], ["Si", 0.0006, 0.0009, 0.9992], ["Si", 0.1646, 0.3361, 0.0017], ["Si", 0.3305, 0.6664, 1.0], ["Si", 0.3298, 0.1737, 0.0009], ["Si", 0.4985, 0.5026, 0.0014], ["Si", 0.6599, 0.8311, 0.998], ["Si", 0.4983, 0.0016, 0.0075], ["Si", 0.6652, 0.3353, 0.9998], ["Si", 0.8269, 0.6689, 0.9984], ["Si", 0.838, 0.1692, 0.9988], ["C", 0.1651, 0.6651, 0.0142], ["C", 0.3305, 0.0029, 0.0128], ["C", 0.1635, 0.1679, 0.015], ["C", 0.3327, 0.5037, 0.0148], ["C", 0.4962, 0.8335, 0.0139], ["C", 0.4997, 0.3348, 0.0141], ["C", 0.664, 0.6692, 0.014], ["C", 0.83, 0.9982, 0.0118], ["C", 0.6676, 0.168, 0.0131], ["C", 0.8328, 0.5023, 0.0124], ["C", 0.9966, 0.8323, 0.0134], ["C", 0.9977, 0.3342, 0.0147], ["Si", 0.1659, 0.6654, 0.0555], ["Si", 0.3322, 0.0006, 0.0559], ["Si", 0.1658, 0.1669, 0.0557], ["Si", 0.3331, 0.5008, 0.0557], ["Si", 0.4995, 0.8325, 0.056], ["Si", 0.5001, 0.3341, 0.0555], ["Si", 0.6669, 0.6677, 0.0551], ["Si", 0.8331, 0.9994, 0.0543], ["Si", 0.6678, 0.1675, 0.0558], ["Si", 0.8334, 0.5011, 0.0547], ["Si", 0.9985, 0.8326, 0.0549], ["Si", 0.9998, 0.3334, 0.0556], ["C", 0.1667, 0.5, 0.0689], ["C", 0.3333, 0.8333, 0.0689], ["C", 0.1667, 1.0, 0.0689], ["C", 0.3333, 0.3333, 0.0689], ["C", 0.5, 0.6667, 0.0689], ["C", 0.5, 0.1667, 0.0689], ["C", 0.6667, 0.5, 0.0689], ["C", 0.8333, 0.8333, 0.0689], ["C", 0.6667, 1.0, 0.0689], ["C", 0.8333, 0.3333, 0.0689], ["C", 0.0, 0.6667, 0.0689], ["C", 0.0, 0.1667, 0.0689], ["Si", 0.1667, 0.5, 0.1105], ["Si", 0.3333, 0.8333, 0.1105], ["Si", 0.1667, 1.0, 0.1105], ["Si", 0.3333, 0.3333, 0.1105], ["Si", 0.5, 0.6667, 0.1105], ["Si", 0.5, 0.1667, 0.1105], ["Si", 0.6667, 0.5, 0.1105], ["Si", 0.8333, 0.8333, 0.1105], ["Si", 0.6667, 1.0, 0.1105], ["Si", 0.8333, 0.3333, 0.1105], ["Si", 0.0, 0.6667, 0.1105], ["Si", 0.0, 0.1667, 0.1105], ["C", 0.1667, 0.6667, 0.1243], ["C", 0.3333, 0.0, 0.1243], ["C", 0.1667, 0.1667, 0.1243], ["C", 0.3333, 0.5, 0.1243], ["C", 0.5, 0.8333, 0.1243], ["C", 0.5, 0.3333, 0.1243], ["C", 0.6667, 0.6667, 0.1243], ["C", 0.8333, 0.0, 0.1243], ["C", 0.6667, 0.1667, 0.1243], ["C", 0.8333, 0.5, 0.1243], ["C", 0.0, 0.8333, 0.1243], ["C", 0.0, 0.3333, 0.1243], ["Si", 0.1667, 0.6667, 0.1657], ["Si", 0.3333, 0.0, 0.1657], ["Si", 0.1667, 0.1667, 0.1657], ["Si", 0.3333, 0.5, 0.1657], ["Si", 0.5, 0.8333, 0.1657], ["Si", 0.5, 0.3333, 0.1657], ["Si", 0.6667, 0.6667, 0.1657], ["Si", 0.8333, 0.0, 0.1657], ["Si", 0.6667, 0.1667, 0.1657], ["Si", 0.8333, 0.5, 0.1657], ["Si", 0.0, 0.8333, 0.1657], ["Si", 0.0, 0.3333, 0.1657], ["C", 1.0, 0.5, 0.1794], ["C", 0.1667, 0.8333, 0.1794], ["C", 0.0, 0.0, 0.1794], ["C", 0.1667, 0.3333, 0.1794], ["C", 0.3333, 0.6667, 0.1794], ["C", 0.3333, 0.1667, 0.1794], ["C", 0.5, 0.5, 0.1794], ["C", 0.6667, 0.8333, 0.1794], ["C", 0.5, 1.0, 0.1794], ["C", 0.6667, 0.3333, 0.1794], ["C", 0.8333, 0.6667, 0.1794], ["C", 0.8333, 0.1667, 0.1794], ["Si", 1.0, 0.5, 0.2209], ["Si", 0.1667, 0.8333, 0.2209], ["Si", 0.0, 0.0, 0.2209], ["Si", 0.1667, 0.3333, 0.2209], ["Si", 0.3333, 0.6667, 0.2209], ["Si", 0.3333, 0.1667, 0.2209], ["Si", 0.5, 0.5, 0.2209], ["Si", 0.6667, 0.8333, 0.2209], ["Si", 0.5, 1.0, 0.2209], ["Si", 0.6667, 0.3333, 0.2209], ["Si", 0.8333, 0.6667, 0.2209], ["Si", 0.8333, 0.1667, 0.2209], ["C", 0.1667, 0.6667, 0.2347], ["C", 0.3333, 0.0, 0.2347], ["C", 0.1667, 0.1667, 0.2347], ["C", 0.3333, 0.5, 0.2347], ["C", 0.5, 0.8333, 0.2347], ["C", 0.5, 0.3333, 0.2347], ["C", 0.6667, 0.6667, 0.2347], ["C", 0.8333, 0.0, 0.2347], ["C", 0.6667, 0.1667, 0.2347], ["C", 0.8333, 0.5, 0.2347], ["C", 0.0, 0.8333, 0.2347], ["C", 0.0, 0.3333, 0.2347], ["H", 0.1667, 0.6667, 0.2582], ["H", 0.3333, 0.0, 0.2582], ["H", 0.1667, 0.1667, 0.2582], ["H", 0.3333, 0.5, 0.2582], ["H", 0.5, 0.8333, 0.2582], ["H", 0.5, 0.3333, 0.2582], ["H", 0.6667, 0.6667, 0.2582], ["H", 0.8333, 0.0, 0.2582], ["H", 0.6667, 0.1667, 0.2582], ["H", 0.8333, 0.5, 0.2582], ["H", 0.0, 0.8333, 0.2582], ["H", 0.0, 0.3333, 0.2582], ["O", 0.0216, 0.5335, 0.6363], ["O", 0.2113, 0.6383, 0.6825], ["O", 0.9905, 0.9153, 0.7871], ["O", 0.8242, 0.8643, 0.8375], ["O", 0.9084, 0.5202, 0.8649], ["Al", 0.7773, 0.526, 0.6628], ["O", 0.9448, 0.3499, 0.6897], ["O", 0.6797, 0.1456, 0.6842], ["O", 0.9691, 0.8244, 0.7368], ["O", 0.8975, 0.2314, 0.858], ["O", 0.9663, 0.7158, 0.8199], ["Al", 0.0113, 0.9095, 0.8353], ["O", 0.1892, 0.8476, 0.6372], ["O", 0.0888, 0.1049, 0.8463], ["Al", 0.0455, 0.5267, 0.7007], ["O", 0.7305, 0.8067, 0.7564], ["Si", 0.5191, 0.0328, 0.6734], ["Al", 0.0797, 0.8076, 0.9012], ["Al", 0.8542, 0.347, 0.8784], ["O", 0.104, 0.8651, 0.8652], ["Al", 0.2347, 0.9921, 0.6676], ["O", 0.6457, 0.5235, 0.6854], ["O", 0.3272, 0.7835, 0.8406], ["O", 0.2719, 0.5588, 0.7869], ["O", 0.6488, 0.0077, 0.7641], ["O", 0.6679, 0.3289, 0.9646], ["O", 0.7213, 0.4971, 0.9181], ["O", 0.1423, 0.8504, 0.6929], ["Al", 0.72, 0.1347, 0.8366], ["Si", 0.5981, 0.8331, 0.765], ["O", 0.7834, 0.4345, 0.8126], ["O", 0.45, 0.7428, 0.9015], ["Si", 0.9308, 0.5549, 0.8304], ["Al", 0.1636, 0.0718, 0.9407], ["O", 0.6722, 0.2475, 0.8609], ["O", 0.0177, 0.0036, 0.9642], ["Al", 0.3525, 0.6921, 0.7117], ["O", 0.2124, 0.2282, 0.9197], ["O", 0.933, 0.0725, 0.7517], ["Al", 0.8624, 0.1726, 0.769], ["O", 0.6312, 0.4361, 0.768], ["O", 0.4918, 0.5148, 0.639], ["O", 0.1713, 0.3158, 0.8165], ["Al", 0.9965, 0.1921, 0.8322], ["Si", 0.2041, 0.3843, 0.783], ["O", 0.6247, 0.666, 0.916], ["O", 0.4336, 0.1443, 0.7652], ["O", 0.4404, 0.3118, 0.8163], ["O", 0.192, 0.7425, 0.7813], ["Si", 0.7689, 0.6612, 0.9275], ["Al", 0.5366, 0.2408, 0.8364], ["Al", 0.0979, 0.5523, 0.7663], ["Al", 0.2737, 0.9221, 0.848], ["Al", 0.094, 0.8276, 0.7905], ["O", 0.2165, 0.9844, 0.9162], ["Al", 0.5011, 0.7634, 0.6586], ["O", 0.4661, 0.6352, 0.687], ["O", 0.8556, 0.1931, 0.9641], ["O", 0.4048, 0.0759, 0.6832], ["Al", 0.4633, 0.8422, 0.8698], ["O", 0.9286, 0.5449, 0.7628], ["O", 0.8469, 0.1349, 0.8081], ["Al", 0.2833, 0.2596, 0.8408], ["O", 0.3286, 0.6738, 0.9629], ["O", 0.1664, 0.8168, 0.9658], ["O", 0.5078, 0.2245, 0.9182], ["Al", 0.2036, 0.3631, 0.8991], ["O", 0.0191, 0.5015, 0.9632], ["O", 0.5116, 0.0059, 0.6375], ["O", 0.4606, 0.7513, 0.7439], ["Al", 0.1822, 0.6818, 0.6484], ["Al", 0.5706, 0.1153, 0.7745], ["Al", 0.9511, 0.3349, 0.9395], ["O", 0.3707, 0.1657, 0.8605], ["O", 0.6211, 0.8112, 0.9636], ["Al", 0.4739, 0.5908, 0.8862], ["O", 0.9726, 0.9871, 0.6353], ["Si", 0.8433, 0.2016, 0.673], ["O", 0.3082, 0.3428, 0.7664], ["O", 0.5815, 0.7968, 0.8011], ["O", 0.0434, 0.3491, 0.7698], ["Si", 0.4945, 0.5029, 0.6757], ["O", 0.0647, 0.5341, 0.8196], ["O", 0.3452, 0.6915, 0.6343], ["O", 0.921, 0.5996, 0.6945], ["O", 0.4838, 0.4959, 0.9659], ["O", 0.8854, 0.8336, 0.6851], ["O", 0.8453, 0.1966, 0.6374], ["Si", 0.9055, 0.9113, 0.7569], ["O", 0.1318, 0.6854, 0.9117], ["Si", 0.9557, 0.9909, 0.6702], ["O", 0.2068, 0.96, 0.8164], ["Si", 0.6593, 0.8205, 0.8333], ["O", 0.5698, 0.1202, 0.8142], ["Al", 0.1685, 0.6737, 0.9469], ["O", 0.5428, 0.686, 0.8535], ["O", 0.3564, 0.3573, 0.686], ["Al", 0.3785, 0.0964, 0.8959], ["O", 0.8032, 0.6675, 0.9633], ["O", 0.7529, 0.2676, 0.767], ["O", 0.9137, 0.782, 0.9129], ["O", 0.3223, 0.4072, 0.8688], ["O", 0.883, 0.0787, 0.6827], ["Al", 0.3265, 0.3593, 0.9477], ["Al", 0.4883, 0.6881, 0.9379], ["O", 0.3573, 0.4991, 0.9206], ["Si", 0.6657, 0.3359, 0.929], ["O", 0.3185, 0.1892, 0.9652], ["Al", 0.2441, 0.6687, 0.8113], ["O", 0.6353, 0.9495, 0.8506], ["O", 0.3052, 0.1503, 0.6375], ["O", 0.4028, 0.9643, 0.8785], ["O", 0.8445, 0.6667, 0.6372], ["O", 0.4728, 0.8682, 0.6856], ["O", 0.7964, 0.3089, 0.917], ["O", 0.1683, 0.5793, 0.731], ["O", 0.1717, 0.3461, 0.9664], ["O", 0.1676, 0.325, 0.6371], ["Al", 0.4478, 0.3079, 0.7753], ["O", 0.6941, 0.3684, 0.6396], ["Al", 0.241, 0.2487, 0.6598], ["Si", 0.7729, 0.4293, 0.7757], ["Si", 0.9784, 0.7754, 0.7032], ["O", 0.6548, 0.8359, 0.6374], ["O", 0.1299, 0.0824, 0.6788], ["O", 0.0488, 0.3678, 0.9072]]}, "structure_after_r2scan": {"lattice_angstrom": [[9.228, 5.328, 0.0], [-9.228, 5.328, 0.0], [0.0, 0.0, 45.591]], "sites_fractional": [["Si", 0.0035, 0.5058, 0.601], ["Si", 0.1722, 0.8398, 0.5994], ["Si", 0.9954, 0.9978, 0.6002], ["Si", 0.1666, 0.3326, 0.6017], ["Si", 0.3379, 0.6715, 0.5983], ["Si", 0.3307, 0.1652, 0.601], ["Si", 0.5017, 0.5028, 0.6023], ["Si", 0.6672, 0.8343, 0.6014], ["Si", 0.5057, 0.0043, 0.6013], ["Si", 0.6742, 0.34, 0.6033], ["Si", 0.8366, 0.6664, 0.6017], ["Si", 0.8367, 0.1722, 0.6018], ["C", 0.1703, 0.6714, 0.5864], ["C", 0.3387, 0.0044, 0.5872], ["C", 0.1649, 0.1656, 0.5871], ["C", 0.3347, 0.5011, 0.5877], ["C", 0.5037, 0.8378, 0.5864], ["C", 0.5013, 0.3345, 0.5894], ["C", 0.669, 0.6679, 0.588], ["C", 0.8322, 0.0027, 0.5875], ["C", 0.6699, 0.1714, 0.5883], ["C", 0.8364, 0.502, 0.5868], ["C", 0.0023, 0.8348, 0.5873], ["C", 0.003, 0.3374, 0.5879], ["Si", 0.1668, 0.6673, 0.5454], ["Si", 0.3346, 0.001, 0.5458], ["Si", 0.166, 0.1663, 0.546], ["Si", 0.3335, 0.4997, 0.5461], ["Si", 0.5011, 0.8345, 0.5456], ["Si", 0.5005, 0.3336, 0.5469], ["Si", 0.6669, 0.6665, 0.5464], ["Si", 0.8327, 0.0005, 0.5461], ["Si", 0.6673, 0.1678, 0.5465], ["Si", 0.8335, 0.4998, 0.5461], ["Si", 0.0001, 0.8332, 0.5459], ["Si", 0.0003, 0.334, 0.5463], ["C", 0.1667, 0.5, 0.5322], ["C", 0.3333, 0.8333, 0.5322], ["C", 0.1667, 1.0, 0.5322], ["C", 0.3333, 0.3333, 0.5322], ["C", 0.5, 0.6667, 0.5322], ["C", 0.5, 0.1667, 0.5322], ["C", 0.6667, 0.5, 0.5322], ["C", 0.8333, 0.8333, 0.5322], ["C", 0.6667, 1.0, 0.5322], ["C", 0.8333, 0.3333, 0.5322], ["C", 0.0, 0.6667, 0.5322], ["C", 0.0, 0.1667, 0.5322], ["Si", 0.1667, 0.5, 0.4906], ["Si", 0.3333, 0.8333, 0.4906], ["Si", 0.1667, 1.0, 0.4906], ["Si", 0.3333, 0.3333, 0.4906], ["Si", 0.5, 0.6667, 0.4906], ["Si", 0.5, 0.1667, 0.4906], ["Si", 0.6667, 0.5, 0.4906], ["Si", 0.8333, 0.8333, 0.4906], ["Si", 0.6667, 1.0, 0.4906], ["Si", 0.8333, 0.3333, 0.4906], ["Si", 0.0, 0.6667, 0.4906], ["Si", 0.0, 0.1667, 0.4906], ["C", 0.1667, 0.6667, 0.4768], ["C", 0.3333, 0.0, 0.4768], ["C", 0.1667, 0.1667, 0.4768], ["C", 0.3333, 0.5, 0.4768], ["C", 0.5, 0.8333, 0.4768], ["C", 0.5, 0.3333, 0.4768], ["C", 0.6667, 0.6667, 0.4768], ["C", 0.8333, 0.0, 0.4768], ["C", 0.6667, 0.1667, 0.4768], ["C", 0.8333, 0.5, 0.4768], ["C", 0.0, 0.8333, 0.4768], ["C", 0.0, 0.3333, 0.4768], ["Si", 0.1667, 0.6667, 0.4354], ["Si", 0.3333, 0.0, 0.4354], ["Si", 0.1667, 0.1667, 0.4354], ["Si", 0.3333, 0.5, 0.4354], ["Si", 0.5, 0.8333, 0.4354], ["Si", 0.5, 0.3333, 0.4354], ["Si", 0.6667, 0.6667, 0.4354], ["Si", 0.8333, 0.0, 0.4354], ["Si", 0.6667, 0.1667, 0.4354], ["Si", 0.8333, 0.5, 0.4354], ["Si", 0.0, 0.8333, 0.4354], ["Si", 0.0, 0.3333, 0.4354], ["C", 1.0, 0.5, 0.4217], ["C", 0.1667, 0.8333, 0.4217], ["C", 0.0, 0.0, 0.4217], ["C", 0.1667, 0.3333, 0.4217], ["C", 0.3333, 0.6667, 0.4217], ["C", 0.3333, 0.1667, 0.4217], ["C", 0.5, 0.5, 0.4217], ["C", 0.6667, 0.8333, 0.4217], ["C", 0.5, 1.0, 0.4217], ["C", 0.6667, 0.3333, 0.4217], ["C", 0.8333, 0.6667, 0.4217], ["C", 0.8333, 0.1667, 0.4217], ["Si", 1.0, 0.5, 0.3802], ["Si", 0.1667, 0.8333, 0.3802], ["Si", 0.0, 0.0, 0.3802], ["Si", 0.1667, 0.3333, 0.3802], ["Si", 0.3333, 0.6667, 0.3802], ["Si", 0.3333, 0.1667, 0.3802], ["Si", 0.5, 0.5, 0.3802], ["Si", 0.6667, 0.8333, 0.3802], ["Si", 0.5, 1.0, 0.3802], ["Si", 0.6667, 0.3333, 0.3802], ["Si", 0.8333, 0.6667, 0.3802], ["Si", 0.8333, 0.1667, 0.3802], ["C", 0.1667, 0.6667, 0.3663], ["C", 0.3333, 0.0, 0.3663], ["C", 0.1667, 0.1667, 0.3663], ["C", 0.3333, 0.5, 0.3663], ["C", 0.5, 0.8333, 0.3663], ["C", 0.5, 0.3333, 0.3663], ["C", 0.6667, 0.6667, 0.3663], ["C", 0.8333, 0.0, 0.3663], ["C", 0.6667, 0.1667, 0.3663], ["C", 0.8333, 0.5, 0.3663], ["C", 0.0, 0.8333, 0.3663], ["C", 0.0, 0.3333, 0.3663], ["H", 0.1667, 0.6667, 0.3429], ["H", 0.3333, 0.0, 0.3429], ["H", 0.1667, 0.1667, 0.3429], ["H", 0.3333, 0.5, 0.3429], ["H", 0.5, 0.8333, 0.3429], ["H", 0.5, 0.3333, 0.3429], ["H", 0.6667, 0.6667, 0.3429], ["H", 0.8333, 0.0, 0.3429], ["H", 0.6667, 0.1667, 0.3429], ["H", 0.8333, 0.5, 0.3429], ["H", 0.0, 0.8333, 0.3429], ["H", 0.0, 0.3333, 0.3429], ["Si", 0.9988, 0.4944, 0.0001], ["Si", 0.1607, 0.8249, 0.0001], ["Si", 0.0005, 0.9956, 0.9983], ["Si", 0.1618, 0.3313, 0.0013], ["Si", 0.3306, 0.6625, 0.9999], ["Si", 0.3297, 0.1692, 0.0005], ["Si", 0.4962, 0.4981, 0.0008], ["Si", 0.6597, 0.8265, 0.9974], ["Si", 0.4979, 0.998, 0.0071], ["Si", 0.6651, 0.3299, 0.9996], ["Si", 0.8248, 0.6608, 0.9981], ["Si", 0.8369, 0.1639, 0.9991], ["C", 0.1647, 0.6617, 0.014], ["C", 0.3294, 0.9988, 0.0127], ["C", 0.163, 0.1643, 0.0145], ["C", 0.3308, 0.4987, 0.0146], ["C", 0.4964, 0.8304, 0.0136], ["C", 0.4996, 0.3315, 0.0136], ["C", 0.6631, 0.6644, 0.0135], ["C", 0.8301, 0.9936, 0.0116], ["C", 0.6671, 0.1639, 0.0134], ["C", 0.832, 0.4973, 0.0125], ["C", 0.9951, 0.827, 0.0129], ["C", 0.9968, 0.3305, 0.0148], ["Si", 0.1657, 0.6648, 0.0553], ["Si", 0.3321, 1.0, 0.0558], ["Si", 0.1656, 0.1664, 0.0553], ["Si", 0.3325, 0.4999, 0.0555], ["Si", 0.4996, 0.8322, 0.0558], ["Si", 0.5, 0.3336, 0.0551], ["Si", 0.6667, 0.6668, 0.0548], ["Si", 0.8331, 0.9983, 0.054], ["Si", 0.6675, 0.1666, 0.0557], ["Si", 0.8333, 0.5002, 0.0546], ["Si", 0.9981, 0.8314, 0.0545], ["Si", 0.9998, 0.3329, 0.0555], ["C", 0.1667, 0.5, 0.0689], ["C", 0.3333, 0.8333, 0.0689], ["C", 0.1667, 1.0, 0.0689], ["C", 0.3333, 0.3333, 0.0689], ["C", 0.5, 0.6667, 0.0689], ["C", 0.5, 0.1667, 0.0689], ["C", 0.6667, 0.5, 0.0689], ["C", 0.8333, 0.8333, 0.0689], ["C", 0.6667, 1.0, 0.0689], ["C", 0.8333, 0.3333, 0.0689], ["C", 0.0, 0.6667, 0.0689], ["C", 0.0, 0.1667, 0.0689], ["Si", 0.1667, 0.5, 0.1105], ["Si", 0.3333, 0.8333, 0.1105], ["Si", 0.1667, 1.0, 0.1105], ["Si", 0.3333, 0.3333, 0.1105], ["Si", 0.5, 0.6667, 0.1105], ["Si", 0.5, 0.1667, 0.1105], ["Si", 0.6667, 0.5, 0.1105], ["Si", 0.8333, 0.8333, 0.1105], ["Si", 0.6667, 1.0, 0.1105], ["Si", 0.8333, 0.3333, 0.1105], ["Si", 0.0, 0.6667, 0.1105], ["Si", 0.0, 0.1667, 0.1105], ["C", 0.1667, 0.6667, 0.1243], ["C", 0.3333, 0.0, 0.1243], ["C", 0.1667, 0.1667, 0.1243], ["C", 0.3333, 0.5, 0.1243], ["C", 0.5, 0.8333, 0.1243], ["C", 0.5, 0.3333, 0.1243], ["C", 0.6667, 0.6667, 0.1243], ["C", 0.8333, 0.0, 0.1243], ["C", 0.6667, 0.1667, 0.1243], ["C", 0.8333, 0.5, 0.1243], ["C", 0.0, 0.8333, 0.1243], ["C", 0.0, 0.3333, 0.1243], ["Si", 0.1667, 0.6667, 0.1657], ["Si", 0.3333, 0.0, 0.1657], ["Si", 0.1667, 0.1667, 0.1657], ["Si", 0.3333, 0.5, 0.1657], ["Si", 0.5, 0.8333, 0.1657], ["Si", 0.5, 0.3333, 0.1657], ["Si", 0.6667, 0.6667, 0.1657], ["Si", 0.8333, 0.0, 0.1657], ["Si", 0.6667, 0.1667, 0.1657], ["Si", 0.8333, 0.5, 0.1657], ["Si", 0.0, 0.8333, 0.1657], ["Si", 0.0, 0.3333, 0.1657], ["C", 1.0, 0.5, 0.1794], ["C", 0.1667, 0.8333, 0.1794], ["C", 0.0, 0.0, 0.1794], ["C", 0.1667, 0.3333, 0.1794], ["C", 0.3333, 0.6667, 0.1794], ["C", 0.3333, 0.1667, 0.1794], ["C", 0.5, 0.5, 0.1794], ["C", 0.6667, 0.8333, 0.1794], ["C", 0.5, 1.0, 0.1794], ["C", 0.6667, 0.3333, 0.1794], ["C", 0.8333, 0.6667, 0.1794], ["C", 0.8333, 0.1667, 0.1794], ["Si", 1.0, 0.5, 0.2209], ["Si", 0.1667, 0.8333, 0.2209], ["Si", 0.0, 0.0, 0.2209], ["Si", 0.1667, 0.3333, 0.2209], ["Si", 0.3333, 0.6667, 0.2209], ["Si", 0.3333, 0.1667, 0.2209], ["Si", 0.5, 0.5, 0.2209], ["Si", 0.6667, 0.8333, 0.2209], ["Si", 0.5, 1.0, 0.2209], ["Si", 0.6667, 0.3333, 0.2209], ["Si", 0.8333, 0.6667, 0.2209], ["Si", 0.8333, 0.1667, 0.2209], ["C", 0.1667, 0.6667, 0.2347], ["C", 0.3333, 0.0, 0.2347], ["C", 0.1667, 0.1667, 0.2347], ["C", 0.3333, 0.5, 0.2347], ["C", 0.5, 0.8333, 0.2347], ["C", 0.5, 0.3333, 0.2347], ["C", 0.6667, 0.6667, 0.2347], ["C", 0.8333, 0.0, 0.2347], ["C", 0.6667, 0.1667, 0.2347], ["C", 0.8333, 0.5, 0.2347], ["C", 0.0, 0.8333, 0.2347], ["C", 0.0, 0.3333, 0.2347], ["H", 0.1667, 0.6667, 0.2582], ["H", 0.3333, 0.0, 0.2582], ["H", 0.1667, 0.1667, 0.2582], ["H", 0.3333, 0.5, 0.2582], ["H", 0.5, 0.8333, 0.2582], ["H", 0.5, 0.3333, 0.2582], ["H", 0.6667, 0.6667, 0.2582], ["H", 0.8333, 0.0, 0.2582], ["H", 0.6667, 0.1667, 0.2582], ["H", 0.8333, 0.5, 0.2582], ["H", 0.0, 0.8333, 0.2582], ["H", 0.0, 0.3333, 0.2582], ["O", 0.0237, 0.5347, 0.6364], ["O", 0.2137, 0.6276, 0.6837], ["O", 0.0097, 0.8792, 0.7876], ["O", 0.8307, 0.8231, 0.835], ["O", 0.9335, 0.483, 0.8627], ["Al", 0.7812, 0.5148, 0.6615], ["O", 0.9512, 0.3333, 0.6889], ["O", 0.6806, 0.1384, 0.6838], ["O", 0.9814, 0.7931, 0.7365], ["O", 0.9151, 0.1946, 0.8585], ["O", 0.9879, 0.6772, 0.8179], ["Al", 0.0191, 0.8724, 0.8327], ["O", 0.1919, 0.8453, 0.6362], ["O", 0.1031, 0.0666, 0.8448], ["Al", 0.0498, 0.5062, 0.7016], ["O", 0.742, 0.7661, 0.7587], ["Si", 0.5193, 0.0243, 0.6733], ["Al", 0.0784, 0.7839, 0.9009], ["Al", 0.8762, 0.315, 0.8794], ["O", 0.0998, 0.8231, 0.8641], ["Al", 0.2376, 0.988, 0.6663], ["O", 0.6498, 0.5131, 0.6842], ["O", 0.3306, 0.7319, 0.841], ["O", 0.2892, 0.516, 0.7847], ["O", 0.6626, 0.968, 0.765], ["O", 0.6683, 0.3168, 0.9646], ["O", 0.7048, 0.4621, 0.9169], ["O", 0.1435, 0.8342, 0.6893], ["Al", 0.7371, 0.1033, 0.8368], ["Si", 0.6073, 0.793, 0.7653], ["O", 0.8002, 0.3984, 0.8107], ["O", 0.4593, 0.7237, 0.9011], ["Si", 0.9488, 0.5145, 0.8282], ["Al", 0.1676, 0.0546, 0.9398], ["O", 0.6911, 0.2147, 0.8612], ["O", 0.0215, 0.994, 0.9634], ["Al", 0.3559, 0.6636, 0.7122], ["O", 0.2059, 0.2094, 0.9197], ["O", 0.9435, 0.0321, 0.752], ["Al", 0.8741, 0.1328, 0.7691], ["O", 0.6404, 0.3888, 0.7664], ["O", 0.4934, 0.5065, 0.6382], ["O", 0.1859, 0.279, 0.8156], ["Al", 0.0123, 0.1569, 0.8319], ["Si", 0.2172, 0.3408, 0.7815], ["O", 0.6219, 0.639, 0.9167], ["O", 0.4431, 0.096, 0.7646], ["O", 0.4513, 0.2691, 0.8153], ["O", 0.2106, 0.7039, 0.7802], ["Si", 0.7629, 0.6285, 0.9272], ["Al", 0.5482, 0.2039, 0.8374], ["Al", 0.1075, 0.5078, 0.7663], ["Al", 0.2624, 0.8551, 0.8478], ["Al", 0.1191, 0.7949, 0.7898], ["O", 0.2158, 0.9658, 0.9142], ["Al", 0.4989, 0.7559, 0.6582], ["O", 0.469, 0.6249, 0.6857], ["O", 0.8564, 0.1828, 0.9644], ["O", 0.4051, 0.0684, 0.6828], ["Al", 0.4738, 0.8158, 0.8688], ["O", 0.9393, 0.5006, 0.7599], ["O", 0.862, 0.1007, 0.8083], ["Al", 0.2994, 0.2302, 0.8405], ["O", 0.329, 0.665, 0.9628], ["O", 0.1671, 0.8112, 0.9651], ["O", 0.5165, 0.1723, 0.9199], ["Al", 0.2013, 0.3398, 0.8971], ["O", 0.0203, 0.4946, 0.9632], ["O", 0.5117, 0.0014, 0.6372], ["O", 0.4736, 0.7183, 0.7431], ["Al", 0.1802, 0.6821, 0.6509], ["Al", 0.5836, 0.075, 0.7751], ["Al", 0.964, 0.3244, 0.9406], ["O", 0.3989, 0.1663, 0.8635], ["O", 0.6203, 0.8015, 0.9631], ["Al", 0.4747, 0.5636, 0.8866], ["O", 0.9706, 0.9764, 0.6355], ["Si", 0.8421, 0.1862, 0.6727], ["O", 0.3166, 0.2924, 0.7652], ["O", 0.5799, 0.753, 0.8013], ["O", 0.0569, 0.3068, 0.7686], ["Si", 0.4987, 0.4931, 0.6746], ["O", 0.0793, 0.4915, 0.8152], ["O", 0.3407, 0.6883, 0.6347], ["O", 0.9258, 0.5823, 0.6932], ["O", 0.473, 0.4899, 0.9653], ["O", 0.8895, 0.8208, 0.6861], ["O", 0.8452, 0.1849, 0.6372], ["Si", 0.9171, 0.8728, 0.7581], ["O", 0.1405, 0.6705, 0.9118], ["Si", 0.9551, 0.9771, 0.6706], ["O", 0.227, 0.9224, 0.8167], ["Si", 0.6657, 0.7818, 0.8329], ["O", 0.587, 0.0887, 0.8145], ["Al", 0.1708, 0.6655, 0.9474], ["O", 0.5528, 0.6497, 0.8538], ["O", 0.3596, 0.349, 0.6853], ["Al", 0.3855, 0.0663, 0.895], ["O", 0.7968, 0.6431, 0.9629], ["O", 0.7651, 0.2255, 0.7662], ["O", 0.909, 0.7459, 0.9123], ["O", 0.3235, 0.3819, 0.8678], ["O", 0.8748, 0.0586, 0.6826], ["Al", 0.3163, 0.345, 0.9474], ["Al", 0.49, 0.6688, 0.9381], ["O", 0.3504, 0.4785, 0.9193], ["Si", 0.6679, 0.3059, 0.929], ["O", 0.3191, 0.1816, 0.9645], ["Al", 0.2647, 0.6265, 0.8095], ["O", 0.6448, 0.9143, 0.8497], ["O", 0.3031, 0.1447, 0.637], ["O", 0.4016, 0.9321, 0.8755], ["O", 0.8421, 0.6587, 0.6368], ["O", 0.4757, 0.8609, 0.6853], ["O", 0.8077, 0.2944, 0.9179], ["O", 0.178, 0.5409, 0.7307], ["O", 0.1618, 0.3373, 0.9655], ["O", 0.1671, 0.3186, 0.6371], ["Al", 0.4574, 0.2601, 0.7746], ["O", 0.696, 0.3593, 0.6386], ["Al", 0.2386, 0.2413, 0.6598], ["Si", 0.785, 0.3877, 0.774], ["Si", 0.9832, 0.7566, 0.7019], ["O", 0.6516, 0.8272, 0.6369], ["O", 0.1296, 0.073, 0.6788], ["O", 0.047, 0.3468, 0.9059]]}, "definitions": "The barrier for holes is the channel's valence edge less the insulator's, and that for electrons is the insulator's conduction edge less the channel's. By our own rule, the glass's valence edge passes over one filled level for every 20 anions, which in oxides usually puts it 0.2 to 0.7 eV under the highest, and with nitrogen can put it further. Its conduction edge passes over up to as many empty levels that are spread over fewer than ten atoms.", "notes_on_the_results": {"known_limit": "Against 12 measured cases on GaN and SiC, ten of this method's conduction edges were within about 0.8 eV, as often high as low. MgO's was about 3 eV too low, and that of an oxide of Al and Ti 1.5 eV too high. So a change in the barrier for electrons between insulators was no better than predicting none. "}, "run_times": ["r²SCAN and HSE06 on the channel's crystal (8 atoms): 8 s on 16 vCPUs (Intel Xeon).", "melt, quench and vibrations of the glass with PET-MAD, 6 runs (122 atoms): 1,939 to 2,261 s each on 4 vCPUs (AMD EPYC, Intel Xeon).", "r²SCAN relaxation of the glass in the DFT code, 6 runs (122 atoms): 97 to 336 s each on 16 vCPUs (AMD EPYC, Intel Xeon).", "levels of the glass in the DFT code, once with HSE06 and twice with dielectric-dependent PBE0, 6 runs (122 atoms): 254 to 381 s each on 16 vCPUs (Intel Xeon).", "melt and quench of the insulator on the channel with PET-MAD, 10 runs (294 atoms): 681 to 2,397 s each on 16 vCPUs (AMD EPYC, Intel Xeon).", "r²SCAN relaxation of the stack in the DFT code, 10 runs (390 atoms): 151 to 297 s each on 16 vCPUs (AMD EPYC, Intel Xeon)."]}